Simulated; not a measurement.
{"formula": "La3MgBi5", "space_group": "P6_3/mcm", "property": "surface energy and work function", "of": {"face": "(1 0 -1 0)", "termination": "La, with Bi at 0.40 Å beneath it as cut"}, "method": {"name": "r²SCAN+rVV10 on a slab", "program": "dft", "known_error": "In our r²SCAN tests, work functions were 0.2 eV too low on average and up to 0.7 (37 faces of 16 crystals), and five elements' mean surface energies within 21% of measurement; compounds' are untested."}, "notes": ["The surface stress is rough: in our test on one face of a metal, it went from 0.8 to 1.9 N/m with the mesh and the thickness.", "The cut breaks 18.7 La–Bi (3.47 to 3.48 Å) and 6.2 La–La (4.03 Å) bonds per nm², for the two new faces together.", "The slab is bare and stoichiometric. A learned potential (PET-OMat) chose its cut and starting positions, from which r²SCAN+rVV10 relaxed it. A reconstruction may have been missed, and no other thickness was tried.", "The values leave out spin–orbit coupling."], "values": {"surface_energy_J_per_m2": 0.64, "work_function_eV": 3.9, "tensile_surface_stress_averaged_over_directions_N_per_m": 1.1, "outer_atoms_move_out_from_slab_middle_A": {"La": -0.31}}, "structure": {"cell": {"a": 9.807, "c": 6.537}, "sites": [["La", "6g", 0.38, 0, 0.25], ["Mg", "2b", 0, 0, 0], ["Bi", "4d", "1/3", "2/3", 0], ["Bi", "6g", 0.7349, 0, 0.25]], "relaxed_in": "r²SCAN+rVV10", "starting_structure": "a calculated one from the Materials Project", "slab": {"atoms": 36, "thickness_A": 17.0, "surface_cell": {"a": 6.54, "b": 9.81, "gamma": 90.0}}}, "ground_state": {"method": "r²SCAN+rVV10", "program": "dft", "energy_above_hull_meV_per_atom": 46, "magnetic_order": "none"}, "run_times": {"this_property": ["The learned potential PET-OMat, first guess at the structure, which DFT may not use (18 atoms): 8 s on 4 vCPUs (AMD EPYC).", "The learned potential PET-OMat, screening and relaxations of candidate slabs, 4 runs: from 82 s (at most 112 atoms, 1 face) to 3.8 min (at most 112 atoms, 11 faces) on 16 vCPUs, summing to 9.6 min.", "r²SCAN+rVV10 relaxation in a fixed cell, 5 runs (cell with vacuum): from 41 s (36 atoms, 24 k-points, 6 steps) to 9.2 min (72 atoms, 8 k-points, 10 steps) on 16 vCPUs, summing to 25 min.", "r²SCAN+rVV10 single point, 9 runs: from 49 s (18 atoms, 432 k-points) to 4.0 min (72 atoms, 18 k-points, cell with vacuum) on 16 vCPUs, summing to 24 min.", "r²SCAN+rVV10 single point (72 atoms, 15 k-points, cell with vacuum): 10 s on one H100 GPU.", "Together these used 16 vCPU-hours and 10 s of an H100.", "These runs were for 5 cuts of its faces together."]}}